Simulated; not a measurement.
{"formula": "Sr6Ag2Ga", "space_group": "Fmmm", "property": "optical response and colour of a metal", "method": {"name": "r²SCAN", "program": "dft", "known_error": "In our tests on 21 metals, its reflectance near 633 nm missed the measured one by 4 percentage points in the median, but by 19 to 28 in copper, TiN and AuAl₂, and in an earlier test by 38 in VN."}, "notes": ["The spectrum is that of independent particles, without local fields or spin–orbit coupling. The free electrons' damping isn't calculated, but taken as 0.1 eV. The transitions between bands are smeared by 0.1 eV, and their lifetimes, which would smooth peaks and dips, are left out.", "A reflectance is a flat surface's at normal incidence, and the colour is that of its mirror reflection in daylight. They and ε are means over polarisations. The film is free-standing and has that mean ε, and the sunlight is AM1.5G. The sphere is far smaller than the wavelength, and a value for a range is a mean over photon energy.", "r²SCAN puts the filled d bands of Ag too high, so any transitions from them begin too low, in a true metal by some tenths of an eV. Local fields would change ε most for light polarised perpendicular to its layers.", "The lowest plasmon is taken as the first energy at which ε₁ rises through zero with an ε₂ under 2, or under 5 if that zero is sharp. The strongest peak of energy loss can lie far higher. Over 8 eV ε₁ often grazes zero, so the plasmon can be many eV wide, and another zero could have counted. Its energy hasn't been tested against measurement."], "values": {"unscreened_plasma_energy_of_free_electrons_eV": 2.57, "least_unscreened_plasma_energy_over_polarisations_eV": 1.96, "polarisation_of_plasmon_and_onset": "along b", "lowest_plasmon_eV": 8.66, "interband_onset_eV": null, "reflectance_percent": {"450 nm": 41, "550 nm": 71, "633 nm": 70, "650 nm": 69}, "permittivity_at_633_nm": {"ε1": -9.9, "ε2": 8.4}, "interband_ε2": {"0.5 eV": 87, "0.75 eV": 36, "1 eV": 21, "1.25 eV": 18, "1.5 eV": 15, "2 eV": 7.5, "3 eV": 3.6, "5 eV": 3.2}, "plasmonic_quality_−ε1/ε2_at_633_nm": 1.2, "colour_CIELAB": {"L*": 86, "a*": -6, "b*": 24, "C*": 24}, "sunlight_absorbed_by_an_opaque_piece_percent": 36, "daylight_through_a_10_nm_film_percent": 57, "width_of_hyperbolic_range_eV": 0.0, "absorption_of_a_small_sphere_in_water_um2_per_um3": {"400 to 700 nm": 52, "700 to 1350 nm": 7.6}, "mean_interband_ε2_from_800_to_2500_nm": 30}, "structure": {"cell": {"a": 5.586, "b": 14.483, "c": 16.776}, "sites": [["Sr", "8h", 0, 0.3705, 0], ["Sr", "16m", 0, 0.1298, 0.1656], ["Ag", "8i", 0, 0, 0.3353], ["Ga", "4a", 0, 0, 0]], "relaxed_in": "r²SCAN", "starting_structure": "a calculated one from the Alexandria database"}, "ground_state": {"method": "r²SCAN", "program": "dft", "energy_above_hull_meV_per_atom": 27, "magnetic_order": "none"}, "notes_on_the_results": {"notes": ["The free electrons' plasma energy is 2.57 eV (2.1 along a, 3.4 along b and 2.0 along c). The plasmon is given for light polarised along b, where the crystal conducts best. That polarisation's ε₁ first rises through zero at 3.46 eV, but with an ε₂ of 2.8 that is too damped to count as a plasmon. With such a loss a zero counts only if its width is under a fifth of its energy, and this one's width is 1.21 eV. The lowest zero that is sharp, or has little loss, is the plasmon at 8.66 eV. By axis, the lowest plasmons are: 6.98 eV (a zero at 0.21 eV is too damped) along a, none under 8 eV (a zero at 3.46 eV is too damped) along b and 6.88 eV (a zero at 0.11 eV is too damped) along c.", "Up to 8 eV, the mean ε₂ of the transitions between bands has a local peak of 3.6 at 3.9 eV. For light polarised along b, the ε₂ of the transitions between bands is already over 1 at 0.3 eV, the lowest energy that is looked at, so no onset is given. A clear window, in which it stays under 1 just above the plasmon, is looked for only where the plasmon lies under 5 eV.", "Between 0.5 and 5 eV, a small sphere of it in water absorbs with its most prominent peak at 2.61 eV, where its cross-section for each volume is 86 μm² per μm³ and ε is −3.7 + 2.8i for the polarisation that absorbs most. The sphere's plasmon needs ε₁ near −3.5 and a small ε₂.", "From 6.89 eV to 7.43 eV, ε₁ is negative for one polarisation and positive for another, and that is the widest of several such stretches. But to count as hyperbolic it has to be larger in size than ε₂ in both, and no such range is 0.05 eV wide. Within that stretch it comes nearest at 7.12 eV, where ε is 0.07 + 1.5i along a, −0.71 + 1.5i along b and 0.20 + 1.6i along c."]}, "run_times": {"this_property": ["r²SCAN single point with independent-particle optics (9 atoms, 192 k-points, 177 bands, k·p interpolation between the k-points): 2.7 min on 4 vCPUs (AMD EPYC)."]}}